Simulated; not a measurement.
{"material": "amorphous SiO₂/largely crystalline HfO₂ with an oxide layer of 75% W and 25% Mo", "family": "dipole layers between amorphous silica and largely crystalline hafnia", "design": {"dopant": "W", "codopant": "Mo", "share": 25}, "added_cations_1e14_per_cm2": {"Mo": 1.81, "W": 5.44}, "method": "Learned potentials made this structure. NEP89 quenched the two films, and PET-MAD relaxed them, and then, with every mass set to 25 u, melted the middle of the stack at 5000 K, held it at 3200 K for 4.5 ps, cooled it to 1400 K in 9 ps and then to 100 K, and relaxed it. r²SCAN at 500 eV (PAW, Γ point, dipole correction) then relaxed it for up to 12 steps, towards 0.12 eV/Å. Atoms tagged 0 stayed where the potentials put them, and those tagged 2 moved as one body. The undoped stacks' and crystalline oxides' values were calculated beforehand in the DFT code, with the same PAW files. A threshold shift is the vacuum step of a blank, which is the same stack with a layer of HfO₂, less this stack's.", "check_against_measurements": "This method missed its check: for six elements, differences between mean shifts were 0.32 V off, where 0.25 was allowed and predicting no change gives 0.44. That supports a large change's direction, and not its size. The other quantities are unchecked. No measured shift was compared for Mo. No measured shift was compared for W.", "limits": "There is no silicon channel, gate metal or fixed charge, and the layer was put at the interface by hand. The potentials have no explicit long-range electrostatics. PET-MAD's energies favour large dipoles more than r²SCAN's do, so it probably exaggerates differences between layers. The slab's free faces can set its gap. The melt's height is fixed by an assumed volume for each oxide, which the added thickness mostly repeats.", "note": "This is one small glass. Its step scatters from glass to glass by 0.6 to 1.2 V, depending on the layer, so only the mean of many is a prediction. A state's shares are as the DFT code divides it among the atoms, and another division would give other shares.", "zero_of_the_shifts": "The blank only adds HfO₂ to HfO₂, which should shift nothing, yet its vacuum step lies 0.26 ± 0.05 V from that of the stack with no layer, for an unknown cause. So the zero of these shifts is unsure by about that much, and those from the blank were mostly more negative than the measured ones. This layer's mean shift is negative from the blank and positive from the stack with no layer, so the calculation doesn't show which way it moves a threshold.", "threshold_shift_of_all_cells_V": {"mean": -0.197, "standard_error": 0.074, "cells": 125, "mean_from_the_stack_with_no_layer": 0.069}, "r2SCAN": {"vacuum_step_hafnia_less_silica_eV": -0.855, "slab_gap_eV": 2.213, "highest_filled_state_shares": {"Si": 0.0, "O": 0.95, "Hf": 0.05, "W": 0.0, "Mo": 0.0}, "lowest_empty_state_shares": {"Si": 0.02, "O": 0.4, "Hf": 0.02, "W": 0.57, "Mo": 0.0}, "threshold_shift_V": -0.986, "largest_force_left_eV_per_angstrom": 0.087, "dopants": {"Mo": {"effective_coordination_number": 3.83, "oxygen_bond_angstrom": 1.781, "share_of_its_oxygens_on_Si": 0.11, "share_of_its_oxygens_on_Hf": 0.67}, "W": {"effective_coordination_number": 4.55, "oxygen_bond_angstrom": 1.838, "share_of_its_oxygens_on_Si": 0.12, "share_of_its_oxygens_on_Hf": 0.72}}, "Si_O_Si_bridges": 45, "oxygens_on_one_Si": 5, "O_O_bonds": 0}, "structure_from_the_learned_potentials": {"cell_angstrom": [10.5, 10.5, 31.0], "elements": "Si O O O O Si Si O O O Si O Si O O Si Si O Si Si O O O O O O O Si O O Si O O O O O O O Si O Si Si O O Si O Si O O O O Si O O O O Si O O O Si O O Si O O Si O O Si Si Si O O O O Hf O O Hf Hf O O O O O Hf O O O O O Hf O O O Hf O O O O O O Hf O O Hf Hf Hf O O O O O Hf O O Hf Hf Hf O O Hf O O Hf O O O O Hf Hf O O Hf O Hf O Hf Hf O Hf Hf O W O O W O Mo O O O O O O O O O O Mo O W O O W O O W O W O O O O O", "tags": "11111010010010001101010101001101001111001001101010010010000111100101101111211121121112111212112221221111212212122111111222222121212211222212222211111111111111111111111111111111", "positions_angstrom": [[6.255, 4.862, 11.111], [6.91, 7.68, 12.371], [1.93, 8.467, 11.49], [7.313, 1.673, 13.068], [5.938, 6.158, 10.396], [1.683, 9.349, 6.051], [9.249, 6.718, 9.788], [3.358, 4.165, 8.646], [4.925, 0.256, 5.808], [8.939, 7.939, 10.856], [9.61, 0.079, 6.235], [5.833, 0.377, 8.275], [3.381, 1.908, 11.584], [0.012, 7.313, 8.927], [5.95, 8.423, 5.479], [5.747, 9.278, 8.545], [7.794, 2.275, 10.081], [2.711, 3.282, 12.116], [7.364, 8.308, 6.323], [6.197, 1.005, 12.092], [2.105, 6.207, 7.894], [8.574, 4.027, 12.997], [8.967, 1.576, 6.057], [9.051, 2.27, 11.139], [4.511, 8.769, 7.6], [5.669, 8.926, 10.108], [7.072, 8.589, 7.906], [4.584, 9.181, 6.005], [0.529, 4.561, 12.715], [2.573, 0.568, 11.984], [1.116, 0.447, 8.356], [4.848, 1.865, 12.25], [8.209, 4.13, 6.747], [3.106, 8.949, 5.328], [9.225, 6.57, 13.124], [2.638, 6.014, 12.397], [6.825, 1.086, 10.591], [5.931, 9.985, 12.455], [8.014, 2.541, 6.979], [8.266, 6.064, 8.647], [8.497, 7.846, 12.437], [0.682, 6.831, 7.522], [0.907, 7.991, 6.444], [0.141, 10.224, 12.303], [5.733, 8.566, 11.69], [1.533, 2.036, 8.341], [8.697, 2.433, 12.729], [8.243, 2.182, 8.551], [1.611, 4.873, 10.302], [2.145, 10.183, 7.362], [6.48, 2.259, 6.571], [1.464, 10.022, 11.4], [10.131, 0.107, 7.792], [10.202, 5.732, 6.866], [5.856, 4.54, 12.622], [7.892, 6.78, 6.154], [8.597, 5.654, 7.098], [3.987, 2.076, 7.381], [8.492, 9.428, 5.915], [9.402, 5.432, 10.81], [1.906, 4.66, 11.892], [3.373, 6.721, 10.013], [6.936, 3.638, 10.36], [5.31, 1.259, 7.012], [0.48, 10.253, 5.357], [3.561, 1.945, 9.983], [3.064, 2.584, 8.579], [1.19, 10.39, 9.859], [4.357, 7.932, 12.185], [2.675, 5.5, 9.214], [3.063, 7.302, 11.503], [9.58, 5.167, 12.407], [9.98, 5.196, 17.162], [0.12, 7.687, 21.537], [1.985, 9.27, 23.859], [3.764, 2.555, 21.359], [2.344, 7.654, 18.281], [0.259, 2.386, 21.624], [8.984, 9.27, 23.857], [2.036, 6.807, 21.55], [7.175, 4.436, 20.116], [3.736, 8.944, 25.671], [3.511, 5.262, 22.058], [7.166, 5.537, 22.005], [8.8, 8.538, 20.102], [1.981, 1.297, 23.657], [8.964, 1.577, 21.564], [7.942, 3.136, 21.38], [5.329, 0.207, 19.649], [5.484, 4.018, 23.857], [2.289, 0.847, 19.62], [8.985, 4.022, 23.861], [5.215, 6.594, 21.593], [3.681, 10.465, 21.892], [3.734, 1.251, 25.612], [0.233, 6.503, 25.622], [3.736, 10.383, 24.141], [6.294, 5.911, 15.318], [7.235, 6.502, 25.617], [1.986, 4.022, 23.856], [0.686, 5.158, 22.018], [2.243, 0.995, 16.55], [8.927, 5.761, 20.069], [7.048, 9.646, 20.229], [0.237, 3.692, 25.67], [5.312, 5.352, 19.976], [5.484, 7.797, 25.247], [0.234, 10.385, 24.142], [5.737, 2.603, 17.433], [7.233, 3.692, 25.672], [8.507, 0.88, 19.595], [0.234, 8.945, 25.67], [8.982, 1.298, 23.66], [5.178, 4.538, 17.294], [1.801, 3.506, 21.659], [3.994, 2.485, 18.532], [10.377, 9.983, 18.56], [6.033, 6.436, 17.31], [8.627, 7.004, 21.597], [8.984, 7.798, 25.248], [8.986, 6.549, 23.663], [3.736, 6.502, 25.619], [5.484, 2.546, 25.247], [5.482, 1.297, 23.661], [0.234, 1.252, 25.614], [1.908, 2.397, 18.056], [7.233, 8.943, 25.672], [1.652, 8.242, 16.46], [5.482, 6.545, 23.664], [3.95, 6.612, 17.695], [8.985, 2.546, 25.246], [1.984, 7.799, 25.251], [0.2, 7.387, 18.666], [7.459, 0.084, 21.922], [0.235, 5.137, 24.148], [5.486, 9.268, 23.855], [3.735, 5.135, 24.146], [7.235, 1.251, 25.618], [3.578, 4.724, 18.658], [7.235, 5.134, 24.145], [1.983, 6.549, 23.666], [1.985, 2.547, 25.243], [7.236, 10.385, 24.144], [3.734, 3.693, 25.671], [8.971, 0.844, 17.767], [3.746, 9.634, 14.821], [3.825, 4.698, 14.643], [5.625, 9.521, 17.509], [7.785, 1.937, 17.084], [9.223, 6.337, 18.13], [9.338, 0.078, 15.851], [9.77, 1.71, 13.728], [7.451, 5.329, 18.245], [8.796, 9.07, 13.518], [8.181, 7.352, 17.134], [10.461, 10.317, 21.482], [5.965, 3.042, 15.269], [3.589, 9.331, 17.651], [2.417, 6.144, 19.654], [5.325, 0.662, 16.806], [5.483, 4.543, 14.49], [10.349, 1.984, 17.81], [0.137, 9.144, 20.147], [1.08, 9.967, 14.65], [5.847, 8.201, 18.869], [2.562, 9.788, 16.024], [2.344, 4.078, 17.233], [7.415, 9.945, 17.96], [3.832, 1.0, 20.495], [3.75, 7.823, 21.642], [9.955, 10.392, 14.124], [1.97, 3.625, 19.705], [6.794, 7.979, 21.415], [1.926, 8.697, 20.029], [5.801, 8.367, 16.218], [6.562, 2.864, 19.144]]}, "structure_after_r2SCAN": {"cell_angstrom": [10.5, 10.5, 31.0], "elements": "Si O O O O Si Si O O O Si O Si O O Si Si O Si Si O O O O O O O Si O O Si O O O O O O O Si O Si Si O O Si O Si O O O O Si O O O O Si O O O Si O O Si O O Si O O Si Si Si O O O O Hf O O Hf Hf O O O O O Hf O O O O O Hf O O O Hf O O O O O O Hf O O Hf Hf Hf O O O O O Hf O O Hf Hf Hf O O Hf O O Hf O O O O Hf Hf O O Hf O Hf O Hf Hf O Hf Hf O W O O W O Mo O O O O O O O O O O Mo O W O O W O O W O W O O O O O", "tags": "11111010010010001101010101001101001111001001101010010010000111100101101111211121121112111212112221221111212212122111111222222121212211222212222211111111111111111111111111111111", "positions_angstrom": [[6.254, 4.925, 10.984], [6.924, 7.686, 12.364], [1.962, 8.457, 11.492], [7.36, 1.624, 13.052], [6.021, 6.25, 10.288], [1.683, 9.349, 6.051], [9.244, 6.715, 9.786], [3.358, 4.165, 8.646], [4.925, 0.256, 5.808], [8.944, 7.939, 10.842], [9.61, 0.079, 6.235], [5.833, 0.377, 8.275], [3.396, 1.911, 11.581], [0.012, 7.313, 8.927], [5.95, 8.423, 5.479], [5.747, 9.278, 8.545], [7.764, 2.31, 10.064], [2.691, 3.272, 12.1], [7.364, 8.308, 6.323], [6.201, 1.007, 12.093], [2.105, 6.207, 7.894], [8.549, 4.028, 13.011], [8.967, 1.576, 6.057], [9.023, 2.336, 11.11], [4.511, 8.769, 7.6], [5.645, 8.948, 10.106], [7.072, 8.589, 7.906], [4.584, 9.181, 6.005], [0.503, 4.537, 12.695], [2.598, 0.558, 11.958], [1.116, 0.447, 8.356], [4.854, 1.873, 12.263], [8.209, 4.13, 6.747], [3.106, 8.949, 5.328], [9.232, 6.572, 13.124], [2.606, 6.004, 12.392], [6.802, 1.126, 10.585], [5.935, 9.986, 12.435], [8.014, 2.541, 6.979], [8.266, 6.064, 8.647], [8.507, 7.84, 12.422], [0.682, 6.831, 7.522], [0.907, 7.991, 6.444], [0.124, 10.248, 12.124], [5.742, 8.563, 11.683], [1.533, 2.036, 8.341], [8.702, 2.444, 12.709], [8.243, 2.182, 8.551], [1.596, 4.876, 10.29], [2.145, 10.183, 7.362], [6.48, 2.259, 6.571], [1.518, 10.006, 11.351], [10.131, 0.107, 7.792], [10.202, 5.732, 6.866], [5.831, 4.603, 12.482], [7.892, 6.78, 6.154], [8.597, 5.654, 7.098], [3.987, 2.076, 7.381], [8.492, 9.428, 5.915], [9.383, 5.43, 10.813], [1.884, 4.65, 11.882], [3.397, 6.692, 10.025], [6.895, 3.677, 10.241], [5.31, 1.259, 7.012], [0.48, 10.253, 5.357], [3.577, 1.952, 9.979], [3.064, 2.584, 8.579], [1.272, 10.341, 9.812], [4.388, 7.883, 12.179], [2.675, 5.5, 9.214], [3.08, 7.279, 11.511], [9.558, 5.163, 12.412], [10.258, 5.226, 16.745], [0.404, 7.667, 21.175], [2.272, 9.261, 23.5], [4.061, 2.555, 20.97], [2.587, 7.615, 17.906], [0.552, 2.355, 21.303], [9.27, 9.261, 23.499], [2.313, 6.79, 21.201], [7.451, 4.424, 19.756], [4.022, 8.935, 25.313], [3.808, 5.247, 21.687], [7.44, 5.519, 21.631], [9.066, 8.535, 19.769], [2.268, 1.289, 23.299], [9.25, 1.571, 21.235], [8.288, 3.153, 20.999], [5.572, 0.145, 19.27], [5.771, 4.01, 23.499], [2.522, 0.85, 19.288], [9.272, 4.013, 23.502], [5.498, 6.6, 21.237], [3.946, 10.467, 21.519], [4.021, 1.242, 25.253], [0.52, 6.494, 25.264], [4.023, 10.374, 23.782], [6.502, 5.943, 15.055], [7.521, 6.493, 25.258], [2.272, 4.013, 23.497], [0.979, 5.131, 21.661], [2.45, 0.997, 16.238], [9.202, 5.763, 19.688], [7.313, 9.634, 19.919], [0.524, 3.683, 25.312], [5.611, 5.414, 19.56], [5.771, 7.789, 24.889], [0.52, 10.376, 23.783], [5.958, 2.577, 17.113], [7.52, 3.684, 25.314], [8.728, 0.88, 19.297], [0.52, 8.937, 25.312], [9.269, 1.29, 23.302], [5.42, 4.52, 16.927], [2.09, 3.47, 21.338], [4.216, 2.447, 18.18], [10.618, 10.006, 18.231], [6.292, 6.437, 17.057], [8.915, 6.983, 21.237], [9.27, 7.79, 24.89], [9.272, 6.541, 23.305], [4.022, 6.493, 25.261], [5.77, 2.538, 24.888], [5.769, 1.288, 23.302], [0.521, 1.243, 25.255], [2.114, 2.404, 17.735], [7.519, 8.934, 25.313], [1.869, 8.227, 16.112], [5.769, 6.536, 23.305], [4.195, 6.584, 17.352], [9.271, 2.538, 24.888], [2.27, 7.79, 24.893], [0.445, 7.377, 18.321], [7.721, 0.086, 21.588], [0.521, 5.128, 23.79], [5.772, 9.26, 23.497], [4.022, 5.127, 23.788], [7.522, 1.242, 25.26], [3.823, 4.705, 18.339], [7.522, 5.125, 23.787], [2.27, 6.541, 23.308], [2.271, 2.538, 24.885], [7.522, 10.376, 23.786], [4.021, 3.684, 25.313], [9.184, 0.875, 17.485], [3.918, 9.671, 14.481], [3.904, 4.813, 14.53], [5.864, 9.516, 17.214], [8.006, 1.967, 16.774], [9.486, 6.319, 17.757], [9.506, 0.03, 15.705], [9.842, 1.725, 13.634], [7.753, 5.249, 17.854], [8.856, 9.086, 13.442], [8.418, 7.356, 16.817], [10.742, 10.295, 21.127], [6.01, 2.983, 14.96], [3.807, 9.316, 17.308], [2.658, 6.128, 19.306], [5.577, 0.631, 16.469], [5.553, 4.582, 14.371], [10.551, 2.03, 17.531], [0.412, 9.129, 19.785], [1.217, 10.0, 14.399], [6.099, 8.154, 18.547], [2.761, 9.793, 15.714], [2.58, 4.082, 16.921], [7.651, 9.95, 17.664], [4.092, 0.994, 20.118], [4.023, 7.814, 21.284], [10.061, 10.397, 13.953], [2.23, 3.62, 19.384], [7.079, 7.97, 21.094], [2.197, 8.696, 19.636], [6.04, 8.364, 15.922], [6.74, 2.858, 18.847]]}, "run_times": ["melt and quench of 2 cells with the learned potential PET-MAD, 64 runs (176 atoms): 2,081 to 5,469 s each on 4 vCPUs (AMD EPYC, Intel Xeon).", "r²SCAN relaxation, 127 runs (176 atoms): 154 to 815 s each on 16 vCPUs (AMD EPYC, Intel Xeon).", "HSE06 single point, 4 runs (176 atoms): 682 to 804 s each on 16 vCPUs (AMD EPYC, Intel Xeon)."]}